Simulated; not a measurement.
{"material": "amorphous SiO₂/largely crystalline HfO₂ with an oxide layer of 75% Zr and 25% Sn", "family": "dipole layers between amorphous silica and largely crystalline hafnia", "design": {"dopant": "Zr", "codopant": "Sn", "share": 25}, "added_cations_1e14_per_cm2": {"Sn": 1.81, "Zr": 5.44}, "method": "Learned potentials made this structure. NEP89 quenched the two films, and PET-MAD relaxed them, and then, with every mass set to 25 u, melted the middle of the stack at 5000 K, held it at 3200 K for 4.5 ps, cooled it to 1400 K in 9 ps and then to 100 K, and relaxed it. r²SCAN at 500 eV (PAW, Γ point, dipole correction) then relaxed it for up to 12 steps, towards 0.12 eV/Å. Atoms tagged 0 stayed where the potentials put them, and those tagged 2 moved as one body. The undoped stacks' and crystalline oxides' values were calculated beforehand in the DFT code, with the same PAW files. A threshold shift is the vacuum step of a blank, which is the same stack with a layer of HfO₂, less this stack's.", "check_against_measurements": "This method missed its check: for six elements, differences between mean shifts were 0.32 V off, where 0.25 was allowed and predicting no change gives 0.44. That supports a large change's direction, and not its size. The other quantities are unchecked. No measured shift was compared for Sn. No measured shift was compared for Zr.", "limits": "There is no silicon channel, gate metal or fixed charge, and the layer was put at the interface by hand. The potentials have no explicit long-range electrostatics. PET-MAD's energies favour large dipoles more than r²SCAN's do, so it probably exaggerates differences between layers. The slab's free faces can set its gap. The melt's height is fixed by an assumed volume for each oxide, which the added thickness mostly repeats.", "note": "This is one small glass. Its step scatters from glass to glass by 0.6 to 1.2 V, depending on the layer, so only the mean of many is a prediction. A state's shares are as the DFT code divides it among the atoms, and another division would give other shares.", "zero_of_the_shifts": "The blank only adds HfO₂ to HfO₂, which should shift nothing, yet its vacuum step lies 0.26 ± 0.05 V from that of the stack with no layer, for an unknown cause. So the zero of these shifts is unsure by about that much, and those from the blank were mostly more negative than the measured ones. This layer's mean shift is negative from the blank and positive from the stack with no layer, so the calculation doesn't show which way it moves a threshold.", "threshold_shift_of_all_cells_V": {"mean": -0.15, "standard_error": 0.069, "cells": 124, "mean_from_the_stack_with_no_layer": 0.107}, "r2SCAN": {"vacuum_step_hafnia_less_silica_eV": -1.624, "slab_gap_eV": 3.848, "highest_filled_state_shares": {"Si": 0.0, "O": 0.94, "Hf": 0.05, "Zr": 0.0, "Sn": 0.0}, "lowest_empty_state_shares": {"Si": 0.02, "O": 0.5, "Hf": 0.09, "Zr": 0.22, "Sn": 0.18}, "threshold_shift_V": 0.773, "largest_force_left_eV_per_angstrom": 0.097, "dopants": {"Sn": {"effective_coordination_number": 5.23, "oxygen_bond_angstrom": 2.027, "share_of_its_oxygens_on_Si": 0.44, "share_of_its_oxygens_on_Hf": 0.22}, "Zr": {"effective_coordination_number": 5.18, "oxygen_bond_angstrom": 2.086, "share_of_its_oxygens_on_Si": 0.37, "share_of_its_oxygens_on_Hf": 0.52}}, "Si_O_Si_bridges": 42, "oxygens_on_one_Si": 12, "O_O_bonds": 0}, "structure_from_the_learned_potentials": {"cell_angstrom": [10.5, 10.5, 29.0], "elements": "Si O Si O O O O O O Si O O O O Si Si O Si O Si O O O O Si O Si Si O O Si O O Si Si Si O O O Si O Si O O O Si Si Si Si O O O O O O O O O O O Si Si O O Si O O Si O O O O O O O Hf Hf O O Hf O O O Hf O O Hf O Hf O O Hf O Hf O O Hf Hf O O Hf O O Hf O O O O Hf Hf Hf O O O O O Hf O Hf O O O O O O O O Hf Hf O O O Hf Hf Hf O O O O O O Hf Hf O O Zr Zr O O O O O Sn Zr O Zr O Zr Zr Sn O O O O O O O O", "tags": "000101000011010100011110011110011111011001010010000110010001110111100011112121111121212121212111112212112121222211122122222112111221221212221222111111111111111111111111", "positions_angstrom": [[9.522, 5.212, 6.324], [1.116, 10.161, 7.535], [8.882, 2.516, 6.317], [1.666, 10.234, 12.219], [2.77, 6.05, 5.492], [8.083, 2.847, 12.224], [8.828, 3.955, 5.54], [6.67, 3.954, 8.89], [2.35, 8.626, 5.61], [1.227, 9.735, 5.945], [9.786, 10.153, 13.59], [6.789, 5.113, 11.983], [7.623, 1.512, 6.05], [4.618, 8.238, 10.03], [9.323, 7.994, 6.264], [3.344, 4.447, 9.077], [2.025, 3.406, 5.229], [4.542, 7.228, 8.775], [2.175, 1.933, 7.28], [2.77, 0.375, 11.168], [8.214, 0.581, 10.672], [0.823, 1.918, 9.452], [2.671, 1.979, 11.367], [5.944, 7.46, 7.956], [6.15, 8.318, 6.576], [4.209, 10.278, 11.576], [5.986, 4.918, 13.38], [9.826, 8.064, 9.349], [2.611, 0.142, 9.547], [8.635, 5.38, 7.692], [1.447, 2.0, 5.823], [6.529, 8.992, 11.884], [6.103, 2.095, 10.765], [4.963, 7.746, 14.158], [8.224, 4.392, 11.689], [1.443, 2.831, 10.686], [1.71, 0.561, 5.102], [4.236, 3.126, 9.312], [2.358, 8.846, 18.925], [3.375, 7.465, 6.06], [9.518, 6.581, 5.482], [7.321, 1.506, 11.631], [7.717, 8.217, 6.156], [4.23, 5.764, 9.417], [3.365, 7.484, 7.685], [2.111, 4.739, 6.206], [0.858, 9.732, 13.538], [8.258, 4.146, 8.667], [6.875, 0.624, 7.216], [3.033, 4.495, 7.501], [9.944, 7.774, 7.77], [4.388, 7.875, 12.651], [0.405, 3.092, 11.886], [5.924, 9.937, 6.669], [8.842, 2.826, 7.915], [10.19, 9.669, 9.639], [4.935, 7.755, 5.605], [0.576, 4.932, 6.704], [10.242, 9.147, 5.576], [8.218, 8.393, 9.65], [8.579, 10.002, 9.543], [5.753, 2.677, 9.293], [5.98, 1.523, 8.209], [0.145, 6.996, 10.221], [4.997, 8.853, 11.479], [8.78, 4.422, 10.175], [5.647, 6.259, 14.256], [1.67, 0.915, 8.432], [10.326, 1.927, 5.946], [8.086, 10.448, 8.062], [2.042, 4.212, 10.021], [0.995, 8.067, 13.501], [4.867, 0.074, 20.23], [8.472, 0.781, 20.206], [1.41, 4.641, 23.894], [9.901, 7.091, 16.306], [8.416, 6.086, 22.363], [1.359, 7.6, 16.331], [10.237, 1.327, 17.654], [10.152, 5.199, 19.642], [7.089, 2.794, 16.649], [8.869, 3.508, 19.714], [6.659, 2.25, 21.888], [10.16, 1.907, 19.556], [1.404, 2.198, 23.831], [7.942, 0.129, 15.42], [3.159, 3.493, 23.47], [1.331, 6.211, 20.27], [6.66, 3.5, 23.474], [3.162, 5.191, 18.78], [4.914, 9.892, 23.89], [3.078, 3.625, 19.878], [10.157, 7.493, 21.872], [3.177, 6.983, 19.568], [8.42, 7.826, 15.049], [9.772, 5.979, 17.902], [6.759, 10.5, 19.485], [7.344, 8.854, 16.595], [6.664, 10.22, 22.077], [8.416, 9.898, 23.888], [6.776, 3.493, 20.099], [3.164, 4.964, 22.078], [4.69, 3.766, 16.67], [6.748, 6.774, 19.214], [10.16, 10.219, 22.066], [4.914, 3.835, 20.553], [3.158, 2.243, 21.882], [6.933, 4.182, 14.531], [4.914, 0.835, 22.368], [10.164, 8.747, 23.456], [1.411, 0.832, 22.355], [10.152, 2.247, 21.876], [5.138, 1.745, 15.184], [1.386, 0.895, 20.196], [8.321, 6.052, 20.249], [8.412, 2.205, 23.84], [4.914, 6.083, 22.367], [6.311, 1.964, 18.991], [3.165, 8.746, 23.46], [6.674, 7.498, 21.881], [3.167, 7.492, 21.878], [3.166, 10.216, 22.07], [4.908, 4.644, 23.898], [6.967, 6.796, 17.078], [0.94, 3.551, 19.62], [1.413, 7.45, 23.826], [3.628, 0.087, 17.341], [6.399, 4.704, 16.575], [5.163, 1.725, 17.221], [8.423, 7.454, 23.838], [6.663, 4.971, 22.084], [1.422, 5.554, 12.87], [8.411, 0.839, 22.362], [1.413, 6.078, 22.359], [3.063, 0.204, 19.348], [4.906, 2.201, 23.844], [6.584, 4.803, 18.566], [4.919, 7.451, 23.836], [8.413, 4.648, 23.895], [10.162, 4.965, 22.074], [4.258, 7.555, 17.842], [6.669, 8.748, 23.466], [10.159, 3.494, 23.466], [1.414, 9.892, 23.881], [7.047, 0.777, 13.041], [7.339, 2.033, 14.736], [7.908, 9.133, 13.414], [8.914, 7.879, 12.351], [5.031, 6.598, 20.251], [3.574, 7.872, 15.011], [9.31, 5.087, 12.651], [1.808, 2.848, 14.46], [10.461, 6.737, 12.169], [0.194, 3.724, 13.779], [9.42, 2.335, 14.805], [3.677, 3.371, 14.776], [9.399, 9.113, 16.928], [3.055, 8.701, 16.882], [9.967, 0.422, 15.897], [1.939, 6.53, 14.6], [6.036, 8.788, 14.788], [4.698, 3.99, 13.173], [1.273, 10.238, 15.056], [6.307, 10.478, 17.476], [0.076, 5.6, 15.075], [7.306, 8.665, 18.854], [3.138, 5.176, 15.261], [3.556, 2.131, 18.666]]}, "structure_after_r2SCAN": {"cell_angstrom": [10.5, 10.5, 29.0], "elements": "Si O Si O O O O O O Si O O O O Si Si O Si O Si O O O O Si O Si Si O O Si O O Si Si Si O O O Si O Si O O O Si Si Si Si O O O O O O O O O O O Si Si O O Si O O Si O O O O O O O Hf Hf O O Hf O O O Hf O O Hf O Hf O O Hf O Hf O O Hf Hf O O Hf O O Hf O O O O Hf Hf Hf O O O O O Hf O Hf O O O O O O O O Hf Hf O O O Hf Hf Hf O O O O O O Hf Hf O O Zr Zr O O O O O Sn Zr O Zr O Zr Zr Sn O O O O O O O O", "tags": "000101000011010100011110011110011111011001010010000110010001110111100011112121111121212121212111112212112121222211122122222112111221221212221222111111111111111111111111", "positions_angstrom": [[9.522, 5.212, 6.324], [1.116, 10.161, 7.535], [8.882, 2.516, 6.317], [1.764, 10.226, 12.187], [2.77, 6.05, 5.492], [8.073, 2.908, 12.181], [8.828, 3.955, 5.54], [6.67, 3.954, 8.89], [2.35, 8.626, 5.61], [1.227, 9.735, 5.945], [9.896, 10.193, 13.554], [6.851, 5.23, 11.857], [7.623, 1.512, 6.05], [4.59, 8.308, 9.967], [9.323, 7.994, 6.264], [3.342, 4.457, 9.074], [2.025, 3.406, 5.229], [4.542, 7.228, 8.775], [2.175, 1.933, 7.28], [2.834, 0.414, 11.137], [8.277, 0.636, 10.634], [0.821, 1.908, 9.45], [2.679, 2.009, 11.362], [5.944, 7.46, 7.956], [6.15, 8.318, 6.576], [4.288, 10.347, 11.534], [5.999, 4.999, 13.215], [9.85, 8.085, 9.338], [2.652, 0.176, 9.527], [8.635, 5.38, 7.692], [1.447, 2.0, 5.823], [6.585, 9.036, 11.764], [6.104, 2.097, 10.744], [4.989, 7.796, 14.055], [8.263, 4.448, 11.639], [1.441, 2.84, 10.662], [1.71, 0.561, 5.102], [4.232, 3.136, 9.303], [2.254, 9.007, 18.666], [3.375, 7.465, 6.06], [9.518, 6.581, 5.482], [7.353, 1.545, 11.575], [7.717, 8.217, 6.156], [4.22, 5.778, 9.435], [3.365, 7.484, 7.685], [2.111, 4.739, 6.206], [0.953, 9.723, 13.49], [8.258, 4.146, 8.667], [6.875, 0.624, 7.216], [3.033, 4.495, 7.501], [9.944, 7.774, 7.77], [4.449, 7.902, 12.54], [0.386, 3.107, 11.839], [5.924, 9.937, 6.669], [8.842, 2.826, 7.915], [10.22, 9.688, 9.629], [4.935, 7.755, 5.605], [0.576, 4.932, 6.704], [10.242, 9.147, 5.576], [8.247, 8.41, 9.639], [8.61, 10.015, 9.529], [5.745, 2.683, 9.279], [5.98, 1.523, 8.209], [0.208, 7.012, 10.161], [5.044, 8.907, 11.395], [8.839, 4.43, 10.141], [5.677, 6.305, 14.158], [1.67, 0.915, 8.432], [10.326, 1.927, 5.946], [8.086, 10.448, 8.062], [2.031, 4.22, 10.0], [1.043, 8.066, 13.422], [4.782, 0.187, 19.981], [8.393, 0.897, 19.961], [1.324, 4.752, 23.636], [9.893, 7.132, 16.121], [8.33, 6.197, 22.106], [1.364, 7.578, 16.213], [10.23, 1.402, 17.471], [10.063, 5.299, 19.424], [7.09, 2.909, 16.486], [8.774, 3.625, 19.506], [6.573, 2.361, 21.63], [10.081, 2.032, 19.343], [1.318, 2.309, 23.573], [7.991, 0.184, 15.299], [3.073, 3.604, 23.212], [1.256, 6.319, 20.009], [6.574, 3.611, 23.216], [3.101, 5.334, 18.498], [4.828, 10.003, 23.632], [2.994, 3.785, 19.614], [10.071, 7.604, 21.615], [3.094, 7.125, 19.288], [8.43, 7.883, 14.882], [9.648, 5.98, 17.658], [6.683, 10.602, 19.275], [7.336, 8.947, 16.446], [6.578, 10.331, 21.819], [8.33, 10.009, 23.63], [6.676, 3.604, 19.854], [3.078, 5.075, 21.82], [4.678, 3.809, 16.454], [6.654, 6.895, 19.002], [10.074, 10.33, 21.809], [4.82, 3.964, 20.334], [3.072, 2.354, 21.624], [6.924, 4.226, 14.349], [4.828, 0.946, 22.11], [10.077, 8.858, 23.198], [1.325, 0.943, 22.098], [10.066, 2.358, 21.618], [5.164, 1.813, 14.975], [1.293, 1.014, 19.966], [8.237, 6.181, 20.005], [8.326, 2.316, 23.582], [4.828, 6.194, 22.109], [6.215, 2.061, 18.775], [3.079, 8.856, 23.202], [6.588, 7.609, 21.624], [3.081, 7.603, 21.62], [3.079, 10.327, 21.812], [4.822, 4.755, 23.64], [6.894, 6.911, 16.879], [0.858, 3.671, 19.389], [1.327, 7.561, 23.568], [3.578, 0.237, 17.121], [6.351, 4.812, 16.368], [5.092, 1.803, 17.025], [8.337, 7.565, 23.581], [6.576, 5.082, 21.827], [1.49, 5.571, 12.763], [8.325, 0.95, 22.104], [1.326, 6.189, 22.102], [2.975, 0.348, 19.125], [4.82, 2.312, 23.586], [6.479, 4.928, 18.354], [4.832, 7.562, 23.579], [8.327, 4.76, 23.637], [10.076, 5.076, 21.816], [4.205, 7.774, 17.634], [6.582, 8.859, 23.208], [10.073, 3.605, 23.208], [1.328, 10.003, 23.623], [7.099, 0.8, 12.97], [7.388, 2.108, 14.634], [7.974, 9.19, 13.284], [9.018, 7.956, 12.239], [4.926, 6.72, 20.009], [3.587, 7.912, 14.872], [9.339, 5.141, 12.608], [1.836, 2.859, 14.363], [10.523, 6.748, 12.092], [0.216, 3.742, 13.73], [9.461, 2.364, 14.715], [3.723, 3.393, 14.527], [9.426, 9.133, 16.78], [2.957, 8.877, 16.643], [10.009, 0.43, 15.765], [1.984, 6.526, 14.505], [6.06, 8.854, 14.643], [4.704, 4.106, 12.935], [1.393, 10.173, 15.024], [6.273, 10.577, 17.263], [0.117, 5.599, 14.946], [7.256, 8.777, 18.658], [3.23, 5.201, 15.081], [3.473, 2.258, 18.453]]}, "run_times": ["melt and quench of 2 cells with the learned potential PET-MAD, 64 runs (168 atoms): 4,384 to 7,392 s each on 4 vCPUs (AMD EPYC).", "r²SCAN relaxation, 128 runs (168 atoms): 112 to 1,447 s each on 16 vCPUs (AMD EPYC, Intel Xeon).", "HSE06 single point, 4 runs (168 atoms): 461 to 690 s each on 16 vCPUs (AMD EPYC, Intel Xeon)."]}